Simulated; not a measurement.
{"property": "adsorption energy", "adsorbate": "F", "adsorbate_name": "fluorine atom", "adsorbate_formula": "F", "surface": "a free monolayer of MoSe₂", "series": ["Adsorption of single atoms on a free monolayer of MoSe₂, changing the element", "Adsorption of the radicals CH3, NH2, OH and F on a free monolayer of MoSe₂, changing the element", "Adsorption of F on layered materials, changing the material"], "definition": "The energy of the slab with one adsorbate, less those of the relaxed clean slab and the free adsorbate, so that a negative one means binding. It has no zero-point, thermal or spin–orbit term.", "method": "Plane-wave PAW DFT, with a dipole correction and Gaussian smearing of 0.01 eV, extrapolated to none. r²SCAN+rVV10 relaxed the slabs at a cutoff of 570 eV with a shifted 2×2 mesh. rev-vdW-DF2, RPBE-D3, HSE06-D3 and ωB97M-V are self-consistent single points on those structures, at 510 eV (570 for ωB97M-V). D3 is the dftd3 library's, with zero damping for RPBE and Becke–Johnson damping for HSE06. The free adsorbate is in a box, at Γ. The DFT code's cutoffs are the middle of a smooth edge, and its single points have its search for lower electronic states. Its runs with the adsorbate are spin-polarised, with the total moment held.", "slab": "The sheet has the bulk crystal's lattice, and one atom is held so that it can't drift. Its cell has 32 Se and 16 Mo, and one adsorbate on one side, which is 0.66 per nm².", "search": "The learned potential PET-MAD with D3 proposed poses from 64 starts and 8 further moves. DFT took a few steps in 8 trials, and went on to relax 2. The search didn't look for reactions with the surface or for sites beneath it, which may lie lower. Starts were put in contact, so a barrier may lie between the gas and a structure here.", "known_errors": "Against 9 measured energies of hydrocarbons, N₂ and CO on graphite or graphene, r²SCAN+rVV10 passed our check. It missed them by 0.01 eV on average (3% of their mean), and changes between like cases by 0.02 eV (7%). The other methods' errors in the energies were 6% in rev-vdW-DF2 and 6% in RPBE-D3. None of those adsorbates had F, so this case counts as unchecked. In 76 adsorptions of molecules on silicon and, less often, its oxide and nitride, mostly weak ones, the mean differences from our values corrected to CCSD(T) were 8% (0.05 eV) for r²SCAN+rVV10, 10% for rev-vdW-DF2, 12% for ωB97M-V, 15% for RPBE-D3 and 17% for HSE06-D3. In 70 random cases, two searches that were at least as thorough as this one differed by over 0.05 eV in five (by up to 1.2 eV, or about 50%), and in a sixth only one of them found a minimum with the molecule whole. So a lower structure is missed in a few per cent or more. In 25 cases, 1.3 to 2 times the area moved the energy by 0.02 eV on average (1%), and 0.19 at most. In 27 cases on nine crystalline faces, a slab half as thick again moved it by 0.01 eV on average (1%) and 0.08 at most, but on rutile TiO₂(110) the thickness moved it by up to 0.3 eV (12%).", "adsorption_energy_eV": {"r²SCAN+rVV10": -1.58, "rev-vdW-DF2": -1.93, "RPBE-D3": -1.67, "HSE06-D3": -1.34, "ωB97M-V": -1.25}, "the_same_from_half_of_F2_eV": {"r²SCAN+rVV10": -0.72, "rev-vdW-DF2": -0.76, "RPBE-D3": -0.69, "HSE06-D3": -0.57, "ωB97M-V": -0.43}, "in_r²SCAN+rVV10": {"geometry": {"about": "A bond here is a distance within 0.4 Å of the sum of two covalent radii, or 0.3 Å with H.", "binding": "It is bonded to 1 Se of the surface.", "bonds_to_the_surface": {"adsorbate F to surface Se (which had bonds to 3 Mo)": {"ang": [1.98], "bond_index_ICOBI": [0.42]}}, "height_of_its_lowest_F_over_the_outermost_Se_ang": 1.72, "largest_move_in_the_slab_but_for_H_ang": {"Se": 0.05}, "shortest_distance_to_its_periodic_images_ang": 13.22}, "parts_of_the_energy_eV": {"straining_the_slab": 0.03, "joining_the_two_in_those_shapes": -1.61}, "rVV10's_term_within_the_whole_eV": -0.07, "bader_charges_e": {"net_on_the_adsorbate's_atoms": -0.58, "at_its_closest_bonds_before_and_after": {"surface Se (which had bonds to 3 Mo)": [-0.54, -0.09]}}, "shift_of_the_vacuum_level_on_adsorption_eV": 0.33, "moments_muB": {"free_adsorbate": 1.0, "clean_slab": 0.0, "slab_with_the_adsorbate": 1.0, "of_which_on_the_adsorbate_by_hirshfeld": 0.26, "largest_on_an_atom_of_the_slab": {"Mo": 0.33}}, "vibrations": {"about": "Harmonic and unscaled. The slab is fixed but for atoms bonded to the adsorbate (unless 6.5 or more times as heavy as their partner), so some modes are partly the slab's. The zero-point change is with all of it fixed. The adsorbed list has only modes with over 12% of their kinetic energy on the adsorbate. Modes against the surface are rough, and those under 100 cm⁻¹ aren't listed.", "adsorbed_per_cm": [340], "change_of_zero_point_energy_on_adsorption_eV": 0.03}, "other_relaxed_structures": [{"binding": "It is bonded to 3 Mo of the surface.", "closest_bonds": ["adsorbate F to surface Mo (which had bonds to 6 Se), 2.07 Å", "adsorbate F to surface Mo (which had bonds to 6 Se), 2.07 Å"], "energy_from_the_same_zero_eV": -0.8}], "structure": {"about": "In Å, from the slab's nearest atom, with z along the outward normal.", "cell_ang": [[13.222, 0.0, 0.0], [-6.611, 11.45, 0.0], [0.0, 0.0, 20.0]], "adsorbate": ["F -0.81 -0.47 1.74"], "nearest_atoms_of_the_slab": ["Se 0.00 0.00 0.00", "Se -3.29 0.02 0.02", "Se -1.63 -2.86 0.02", "Mo -1.63 0.97 -1.63", "Mo 0.02 -1.90 -1.63", "Se -1.62 2.89 0.03", "Se 1.69 -2.84 0.03", "Mo -3.27 -1.89 -1.64", "Mo 1.71 0.99 -1.66", "Se 1.70 2.89 0.01"]}}, "orbital_levels_from_the_vacuum_eV": {"about": "A thin slab's edges differ from a thick crystal's, and may be those of either face. An empty level within 1.2 eV of the vacuum is left out.", "r²SCAN+rVV10": {"clean_slab_over_the_whole_zone": {"highest_filled": -5.58, "lowest_empty": -4.02}, "free_adsorbate": {"highest_filled": -10.74, "lowest_empty": -8.07}, "with_the_adsorbate_on_the_mesh": {"highest_filled": -5.91, "lowest_empty": -5.2, "shares_of_those_on_the_adsorbate": [0.1, 0.21]}}, "HSE06": {"clean_slab_over_the_whole_zone": {"highest_filled": -5.73, "lowest_empty": -3.82}, "free_adsorbate": {"highest_filled": -12.13, "lowest_empty": -7.11}, "with_the_adsorbate_on_the_mesh": {"highest_filled": -6.1, "lowest_empty": -4.91, "shares_of_those_on_the_adsorbate": [0.0, 0.2]}}}, "runs_below": "They are those on the slab with its adsorbate, and any that ran out of memory. The references' had like inputs, and are left out with their warnings. The first steps were stopped after six on purpose, which the DFT code can call a failure.", "run_times": ["search for poses with the learned potential PET-MAD-S 1.6.0 and D3 (49 atoms): 234 s on 16 vCPUs (Intel Xeon).", "r²SCAN+rVV10 first steps from several poses in the DFT code, 2 runs (49 atoms): 709 to 1,021 s each on 8 vCPUs (AMD EPYC).", "r²SCAN+rVV10 forces at displaced structures, for vibrations, in the DFT code (49 atoms): 1,718 s on 8 vCPUs (AMD EPYC).", "r²SCAN+rVV10 single point, 2 runs (49 atoms): 651 to 1,074 s each on 8 vCPUs (AMD EPYC).", "rev-vdW-DF2 and RPBE single points (49 atoms): 806 s on 8 vCPUs (AMD EPYC).", "HSE06 single point (49 atoms): 41 s on one H200.", "ωB97M-V single point (49 atoms): 169 s on one H200."]}